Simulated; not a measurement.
{"formula": "YCrFe11", "space_group": "Imm2", "property": "magnetic moments under pressure", "method": {"name": "r²SCAN, from cells of slightly less and more volume with the shape and atoms relaxed, at 0 K", "program": "dft", "known_error": "In our tests of r²SCAN on three strongly magnetic metals, the net moment's fall with pressure was within 12% of the measured one in two of them, but three times too small in YFe₂, and in 29 crystals whose d ln m/d ln V was 1 or more, another meta-GGA found no magnetic order in half, and typically differed by a factor of two in the rest."}, "notes": ["The remaining notes are on the crystal's structure and ground state.", "r²SCAN puts the magnetic metals Cr, Fe and Co too low in energy beside many of their compounds, so one that has been made can seem unstable, most of all where that element is among its competing phases.", "r²SCAN can give a metal moments that are too large, or that the real one lacks, and can choose the wrong order."], "values": {"log_moment_slope_with_log_volume": 0.69, "hydrostatic_bulk_modulus_GPa": 137}, "structure": {"cell": {"a": 4.812, "b": 8.414, "c": 8.562}, "sites": [["Y", "2a", 0, 0, 0], ["Cr", "2a", 0, 0, 0.3697], ["Fe", "2a", 0, 0, 0.6454], ["Fe", "2b", 0, 0.5, 0.2766], ["Fe", "2b", 0, 0.5, 0.7355], ["Fe", "4d", 0, 0.29, 0.5101], ["Fe", "4d", 0, 0.3573, 0.01], ["Fe", "8e", 0.2519, 0.2513, 0.2566]], "relaxed_in": "r²SCAN", "starting_structure": "a calculated one from the Materials Project"}, "ground_state": {"method": "r²SCAN", "program": "dft", "energy_above_hull_meV_per_atom": 26, "magnetic_order": "ferrimagnetic"}, "notes_on_the_results": {"notes": ["With 2% less and more volume (steps of 0.02 in ln V), and the shape and atoms relaxed, in the same magnetic order, the pressure changes by +2.84 and −2.62 GPa, which is a bulk modulus of 137 GPa. Each 1% of volume changes a by 0.36%, b by 0.35% and c by 0.29%.", "The integral of the spin density's size, which is 2.81 μB per atom, changes by −1.41% when squeezed and by +1.35% when stretched, so d ln m/d ln V is 0.69. The net moment changes by −0.219 and +0.203 μB per formula unit."]}, "run_times": {"this_property": ["r²SCAN relaxation in a fixed cell, 6 runs (13 atoms, 500 k-points, spin-polarised): from 49 s to 2.6 min (both of those: 4 steps) on 16 vCPUs, summing to 8.9 min."]}}